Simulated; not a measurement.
{"formula": "CsIn3O5", "space_group": "Pnma", "property": "lattice thermal conductivity", "of": {"temperature_K": 600}, "method": {"name": "the phonons' Boltzmann equation with three-phonon, four-phonon and isotope scattering, and wave-like tunnelling between branches, on forces from r²SCAN", "program": "The DFT code, phono3py 4.13 and FourPhonon 1.3, with our own scripts for the force constants", "known_error": "Our test against measurement left out runs that failed such a check."}, "notes": ["The crystal is taken as perfectly ordered, and any mixing of its elements on one kind of site, as in a solid solution, would usually lower the conductivity, and greatly if their masses differ widely.", "An element's sites are numbered in the order in which the structure lists them.", "Wavevectors q are in the reciprocal axes of the conventional cell.", "The remaining notes are on the crystal's structure and ground state.", "The gap of an oxide of Zn, Cd, In or tetravalent Sn in r²SCAN is often half the real one."], "caution": "Some of these results are doubtful; see the notes after them.", "values": {"conductivity_W_per_m_K": null}, "structure": {"cell": {"a": 10.181, "b": 3.358, "c": 16.517}, "sites": [["Cs", "4c", 0.0345, 0.25, 0.121], ["In", "4c", 0.104, 0.25, 0.6652], ["In", "4c", 0.1861, 0.25, 0.3206], ["In", "4c", 0.3557, 0.25, 0.9903], ["O", "4c", 0.0251, 0.25, 0.4237], ["O", "4c", 0.2179, 0.25, 0.5578], ["O", "4c", 0.2283, 0.25, 0.8899], ["O", "4c", 0.3141, 0.25, 0.2205], ["O", "4c", 0.4266, 0.25, 0.7723]], "relaxed_in": "r²SCAN", "starting_structure": "a calculated one from the Materials Project"}, "ground_state": {"method": "r²SCAN", "program": "dft", "energy_above_hull_meV_per_atom": 0, "magnetic_order": "none"}, "notes_on_the_results": {"notes": ["The conductivity isn't settled, since the mesh of phonons is too coarse for it.", "The solution itself came to 1.44 W/(m K), as a mean over directions. That and the figures below may be far off, and count as no values. The force constants were fitted to the forces in 40 randomly displaced supercells, with Born charges found by perturbation theory with r²SCAN.", "By direction, the solution came to 0.76 W/(m K) along a, 2.59 along b and 0.97 along c.", "The heat capacity is 2.51 MJ/(m³ K). In displacements as large as classical thermal motion's, the cubic forces are 24% of the harmonic ones. The strongest bonds set that figure, which says little of a loosely held atom. Over all the modes, most of which carry little heat, the phonons' widths are on average 7.8% of their frequencies. Four-phonon collisions make 25% of the scattering of those that carry the heat.", "Half of the heat is carried by phonons below 59 cm⁻¹, and nine tenths below 181, in a spectrum that reaches 638. Half is carried by free paths of over 5.4 nm, in modes that hold 1.7% of the heat capacity. Half is carried by phonons that are faster than 2.0 km/s, and half by those that live longer than 2.3 ps. These medians follow whichever modes still carry the heat, so more scattering can raise them. Those figures are of the mean over directions. In the worst one, half of the heat is carried by modes that hold 0.26% of the heat capacity, and the carriers' velocities have a median component that way of 1.4 km/s, and their lifetimes a median of 5.3 ps. In the best, those are 2.1%, 2.1 km/s and 1.6 ps.", "By frequency, in steps of 50 cm⁻¹ from zero, the shares of the heat are 36, 34, 17, 4, 3, 0 and 2%, with 4% above 350. By branch, counted from the lowest at each wavevector, the first 6 carry 11, 13, 4, 4, 4 and 2%, and the other 102 together 63%.", "These are the 8 modes with the largest shares of the heat on this mesh of 99 wavevectors, each with its number of equivalent wavevectors, its frequency, speed and lifetime, and their joint share: branch 5 at q = (0, 0, 1/3), ×2, 31 cm⁻¹, 3.5 km/s, 13 ps, 3.1%; branch 2 at q = (0, 0, 1/3), ×2, 16 cm⁻¹, 2.3 km/s, 27 ps, 2.8%; branch 9 at q = (1/3, 1/11, 1/3), ×8, 59 cm⁻¹, 3.0 km/s, 3.6 ps, 2.3%; branch 2 at q = (1/3, 0, 1/3), ×4, 29 cm⁻¹, 2.2 km/s, 8.1 ps, 2.2%; branch 2 at q = (0, 1/11, 0), ×2, 22 cm⁻¹, 2.4 km/s, 13 ps, 2.1%; branch 8 at q = (1/3, 1/11, 1/3), ×8, 57 cm⁻¹, 2.7 km/s, 4.1 ps, 2.0%; branch 1 at q = (0, 1/11, 1/3), ×4, 22 cm⁻¹, 2.1 km/s, 9.4 ps, 2.0%; branch 1 at q = (0, 1/11, 0), ×2, 19 cm⁻¹, 2.3 km/s, 13 ps, 2.0%. The modes nearest Γ also stand for the longer waves that the mesh misses, so their shares, and those of the lowest frequencies, depend on the mesh. The four-phonon rates are sampled at random, so the lifetime and share of a mode that is scattered mostly that way can be far off.", "It would be 29% higher without four-phonon scattering, the same with one isotope of each element, and 2% lower by relaxation times, which treat every collision as resisting the flow. Tunnelling between modes gives 32% of it, or 0.46 W/(m K), which is left out of the shares of the heat above. Our own correction for the longest sound waves, which phono3py's mesh samples poorly, gives 6% of the conductivity. In grains of 100 nm, whose walls scatter every phonon, it is 1.35 W/(m K), or 94% as much. That includes 0.46 W/(m K) of tunnelling, which was calculated again with the walls' scattering added to the modes' widths. Of the heat in those grains, tunnelling aside, half is carried below 61 cm⁻¹ and nine tenths below 188, and the lowest three branches carry 24%. With tunnelling, the conductivity within such a grain is 0.71 W/(m K) along a, 2.45 along b and 0.87 along c. Tunnelling isn't calculated again for the mean values without four-phonon scattering and with one isotope of each element, but is held at 0.46 W/(m K).", "By the fitted force constants, the lowest optical mode at Γ is 22 cm⁻¹, moving the atoms mostly along a, with 55% of its kinetic energy on In (29% on In2 and 22% on In1), 26% on Cs and 20% on O; and the lowest mode of the waves that double the cell, at q = (0, 0, 1/2), is 18 cm⁻¹, moving the atoms mostly along a, with 60% of its kinetic energy on In (23% on In2 and 22% on In1), 25% on Cs and 15% on O. Under 40 cm⁻¹ the fit can be off by tens of cm⁻¹, and can hide a weak instability. A mode can be low because its atoms are heavy, so these shares needn't show which atom is held most loosely.", "At 600 K its phonons are strongly damped. Heat then also shifts their frequencies, which is left out, and can change the value by a third or more.", "A separate calculation of its harmonic spectrum, by frozen waves, found no imaginary mode at its own wavevectors."]}, "run_times": {"this_property": ["Drawing of randomly displaced supercells: 2 s on 4 vCPUs (AMD EPYC).", "r²SCAN single point, 44 runs: from 15 s (144 atoms, 2 k-points) to 65 s (144 atoms, 4 k-points) on 16 vCPUs (Intel Xeon), summing to 24 min.", "r²SCAN DFPT permittivity and Born charges with their ground state (36 atoms, 24 k-points, further k-points of its own for the field's response): 3.1 min on 16 vCPUs (Intel Xeon).", "phono3py and FourPhonon, phonon Boltzmann transport with three-phonon scattering and randomly sampled four-phonon processes, after a fit of force constants to given forces (36 atoms, 99 three-phonon q-points): 6.8 min on 16 vCPUs (AMD EPYC).", "Together these used 9.1 vCPU-hours."]}}